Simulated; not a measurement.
{"formula": "Bi7O5F11", "space_group": "C2", "property": "electronic permittivity and Born charges", "method": {"name": "HSE06 perturbation theory, with the ions held, on the structure from r²SCAN", "program": "dft", "known_error": "In our tests of HSE06 on 19 crystals without moments, the electronic permittivity was typically 2% from the measured one, and at worst 35% too low."}, "notes": ["Those differ slightly, which adds to the error of any difference between the runs, and can by itself fail a check.", "The indices and the reflectance, at normal incidence, hold well below the gap and above the vibrations, and the polarisability is by Clausius and Mossotti's relation. A single permittivity is a mean over directions, and the single index and the reflectance follow from the mean electronic permittivity. The principal indices are listed lowest first, and the birefringence is their spread.", "Tensors have x along a and y in the plane of a and b, and a Born tensor is that of the atom at its site's listed position, with a row for each direction of the field. An element's sites are numbered in the structure's order.", "The structure's stability wasn't tested in HSE06.", "The values leave out spin–orbit coupling.", "The remaining notes are on the crystal's structure and ground state.", "With spin–orbit coupling a gap in r²SCAN is usually too narrow, so it needn't be nearer the real one than the gap without."], "caution": "Some of these results are doubtful; see the notes after them.", "structure": {"cell": {"a": 13.547, "b": 5.536, "c": 9.178, "beta": 95.73}, "sites": [["Bi", "2a", 0, 0, 0], ["Bi", "4c", 0.0693, 0.6078, 0.7119], ["Bi", "4c", 0.1251, 0.0232, 0.4206], ["Bi", "4c", 0.193, 0.5953, 0.1392], ["O", "2b", 0, 0.8096, 0.5], ["O", "4c", 0.0573, 0.8233, 0.2257], ["O", "4c", 0.107, 0.7295, 0.9499], ["F", "2b", 0, 0.3037, 0.5], ["F", "4c", 0.0578, 0.3321, 0.2169], ["F", "4c", 0.1418, 0.972, 0.6918], ["F", "4c", 0.179, 0.2434, 0.981], ["F", "4c", 0.1894, 0.6587, 0.4643], ["F", "4c", 0.2439, 0.9671, 0.2419]], "relaxed_in": "r²SCAN", "starting_structure": "a measured one from the Crystallography Open Database"}, "values": {"electronic_permittivity": 3.78, "refractive_index": 1.94, "principal_refractive_indices": [1.877, 1.939, 2.013], "birefringence": 0.137, "reflectance_below_the_gap": 0.103, "electronic_polarisability_Å3_per_formula_unit": 39.3, "electronic_permittivity_tensor": [[3.76, 0, 0.03], [0, 3.52, 0], [0.03, 0, 4.05]], "born_charges_e": [{"site": "Bi1", "mean": 3.96, "tensor": [[3.78, 0, 0.13], [0, 3.85, 0], [0.32, 0, 4.26]]}, {"site": "Bi2", "mean": 4.4, "tensor": [[4.22, 0.04, 0.08], [0.04, 3.82, 0.03], [0.1, -0.03, 5.16]]}, {"site": "Bi3", "mean": 4.42, "tensor": [[4.38, -0.03, -0.22], [0.01, 3.96, 0.12], [-0.34, 0.11, 4.91]]}, {"site": "Bi4", "mean": 4.43, "tensor": [[4.95, -0.24, -0.01], [0.08, 4.11, 0.01], [0.06, 0.26, 4.24]]}, {"site": "O1", "mean": -2.6, "tensor": [[-2.57, 0, 0.21], [0, -1.79, 0], [0.19, 0, -3.42]]}, {"site": "O2", "mean": -2.55, "tensor": [[-2.57, -0.28, -0.03], [-0.28, -1.79, -0.22], [0.02, -0.2, -3.3]]}, {"site": "O3", "mean": -2.37, "tensor": [[-2.07, 0.98, -0.72], [0.71, -1.61, 0.07], [-0.6, -0.26, -3.43]]}, {"site": "F1", "mean": -1.67, "tensor": [[-1.43, 0, 0.23], [0, -2.06, 0], [0.19, 0, -1.51]]}, {"site": "F2", "mean": -1.64, "tensor": [[-1.53, 0.04, 0.23], [0.15, -2.07, 0.07], [0.26, 0.07, -1.31]]}, {"site": "F3", "mean": -1.66, "tensor": [[-1.48, -0.72, -0.38], [-0.62, -1.52, -0.05], [-0.29, 0.23, -1.96]]}, {"site": "F4", "mean": -1.65, "tensor": [[-1.99, 0.48, 0.69], [0, -1.7, -0.68], [0.37, -0.61, -1.25]]}, {"site": "F5", "mean": -1.58, "tensor": [[-1.66, 0.68, -0.19], [0.61, -1.67, 0.27], [-0.15, 0.33, -1.41]]}, {"site": "F6", "mean": -1.65, "tensor": [[-2.12, -0.37, 0.26], [-0.56, -1.53, -0.42], [0.22, -0.64, -1.3]]}]}, "ground_state": {"method": "r²SCAN", "program": "dft", "energy_above_hull_meV_per_atom": 0, "magnetic_order": "none"}, "notes_on_the_results": {"notes": ["The field's k-mesh was a little too coarse. So HSE06's response is corrected by two thirds of the change that r²SCAN shows from that mesh to a converged one, since HSE06's electronic permittivity changed by about that share in our tests. Uncorrected, the mean electronic permittivity is 3.76.", "The remaining notes are on the crystal's structure and ground state.", "Without spin–orbit coupling, a wide gap in r²SCAN of an oxide of Bi is typically within about 10% of the measured edge of absorption."]}, "run_times": {"this_property": ["HSE06 single point (23 atoms, 9 k-points): 21 s on 16 vCPUs (AMD EPYC).", "HSE06 DFPT permittivity and Born charges with their ground state (23 atoms, 9 k-points): 9.0 min on 16 vCPUs (AMD EPYC).", "r²SCAN DFPT permittivity and Born charges with their ground state (23 atoms, 9 k-points): 72 s on 16 vCPUs (AMD EPYC).", "r²SCAN DFPT permittivity and Born charges with their ground state (23 atoms, 30 k-points, further k-points of its own for the field's response): 25 s on 16 vCPUs (AMD EPYC).", "Together these used 2.9 vCPU-hours."]}}